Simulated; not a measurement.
{"material": "amorphous Ge₃₇Te₃₄Se₂₉", "family": "selector and phase-change alloys", "design": {"base": "Se", "second": "Ge", "second_percent": 37, "third": "Te", "third_percent": 34, "fourth": null, "fourth_percent": 0}, "nominal_atomic_percent": {"Ge": 37.0, "Se": 29.0, "Te": 34.0}, "method": "One cell of this glass, which learned potentials quenched from the melt and DFT then relaxed. One cell's values scatter about the glass's. The melts were cooled under a load, which was chosen to bring six trial glasses near their measured densities. So fast a quench leaves more disorder than a real glass has, and the composition may really crystallise or unmix. VASP then calculated the cells in r²SCAN+rVV10 at one k-point, without spin. A cell counts as relaxed if no force is over 0.15 eV/Å. A learned potential proposes how the ions follow a strain or a field, and directions in which it slides are pinned. That can leave one cell's modulus a fifth too high. The moduli are Voigt's averages, an upper bound. Neighbours are counted within 0.4 Å of the sum of their covalent radii but not across four-membered rings, and their means are over the atoms. The mean bond length averages each kind of bond's median. The formation energy is from the elements' crystals and molecules, whose runs had their own cutoff and k-meshes, with no correction. The electrons' responses are plain r²SCAN's. The spectrum is of independent electrons on a finer mesh, with the empty bands raised by HSE06's shift. Tauc's line is fitted where α is 100,000 to 400,000 per cm. The index is at 1550 nm, from that spectrum alone. The index leaves out the defects' absorption, below the Tauc gap or under 0.25 eV in r²SCAN. A nearly gapless cell's index can be a fifth from the others'.", "check_against_measurements": {"summary": "Against measurements on chalcogenide films and glasses, this method's mean error, and its root-mean-square error in a change, were: density 3% low and 4% (32 cases, and 1 with no value); Young's modulus 14% low and 20% (32 cases); index 7% high and 11% (18 cases); dielectric constant κ 4% high and 24% (8 cases, and 2 with no value); Tauc gap 22% low and 29% (27 cases). Over amorphous materials of all sorts, they were 1% high and 2% for 50 bond lengths, and 1% high and 13% for 53 coordination numbers. Between like materials the Tauc gap did no better than predicting no change. There were too few cases to judge dielectric constant κ. No formation energy or thermal conductivity was compared.", "properties": {"density": {"bar": "met", "least_change_taken_as_resolved": "10%"}, "Young's modulus": {"bar": "missed, with an error in a change of 20%, against a bar of 13% and 44% for predicting no change", "least_change_taken_as_resolved": "22%"}, "refractive index": {"bar": "missed, with an error in a change of 11%, against a bar of 3.5% and 22% for predicting no change", "least_change_taken_as_resolved": "13%"}, "mean bond length": {"bar": "missed, with an error in a change of 2.7% among films, against a bar of 2% and 22% for predicting no change", "least_change_taken_as_resolved": "4%"}, "mean coordination number": {"bar": "missed, with an error in a change of 13% (15% among films), against a bar of 10% and 69% for predicting no change", "least_change_taken_as_resolved": "17%"}}, "failed": {"Tauc gap, between like materials": "an error in a change of 29%, against a bar of 9% and 24% for predicting no change"}}, "atoms_in_the_cell": {"Ge": 37, "Se": 29, "Te": 34}, "density_g_per_cm3": 4.915, "youngs_modulus_gpa": 18.899, "mean_coordination": 2.74, "mean_bond_length_angstrom": 2.522, "formation_energy_ev_per_atom": -0.066, "bulk_modulus_gpa": 17.249, "shear_modulus_gpa": 7.173, "failures": [], "structure_from_the_learned_potential": {"cubic_cell_side_angstrom": 14.566, "positions_angstrom": {"Ge": [[12.205, 14.204, 3.255], [8.854, 11.945, 12.438], [4.972, 5.006, 2.666], [12.552, 4.258, 6.116], [5.675, 2.703, 13.329], [13.114, 5.507, 2.311], [11.17, 0.63, 6.654], [2.046, 5.631, 0.286], [13.121, 1.928, 9.158], [9.143, 11.359, 1.581], [5.471, 12.447, 8.728], [10.177, 7.981, 0.309], [13.751, 14.003, 8.991], [1.695, 1.731, 12.14], [13.994, 8.599, 3.54], [1.673, 0.455, 3.953], [13.093, 5.773, 9.463], [12.743, 2.907, 11.391], [3.355, 2.041, 13.986], [3.311, 7.821, 8.113], [1.793, 11.982, 11.268], [9.736, 7.928, 8.366], [1.01, 10.56, 5.813], [6.147, 13.851, 0.092], [7.658, 4.602, 4.454], [12.144, 11.661, 3.884], [9.706, 9.695, 11.793], [0.373, 12.17, 1.899], [4.148, 11.682, 5.016], [9.021, 1.784, 4.086], [4.872, 1.553, 9.732], [3.384, 0.181, 6.733], [5.067, 6.278, 13.745], [0.747, 8.769, 9.628], [5.024, 5.651, 6.483], [6.84, 9.708, 7.143], [8.2, 7.71, 11.952]], "Se": [[9.092, 6.282, 13.609], [12.676, 3.256, 1.814], [8.918, 0.388, 5.998], [11.496, 4.899, 10.947], [12.606, 1.405, 4.886], [6.522, 4.565, 14.529], [8.236, 9.303, 0.802], [12.037, 13.179, 7.404], [7.397, 1.118, 13.88], [10.936, 2.335, 8.28], [9.877, 10.901, 3.798], [0.668, 12.721, 4.209], [9.942, 3.989, 4.334], [12.98, 10.105, 5.552], [4.015, 5.616, 8.625], [13.092, 10.635, 1.892], [3.58, 4.928, 4.848], [1.789, 9.2, 3.952], [6.942, 6.498, 3.336], [1.023, 7.903, 7.393], [4.097, 14.158, 4.491], [5.861, 14.053, 10.45], [7.218, 4.839, 6.793], [8.777, 8.629, 6.291], [2.512, 1.881, 9.899], [14.274, 7.135, 10.978], [5.938, 8.162, 12.578], [0.229, 3.593, 12.463], [1.222, 0.988, 6.363]], "Te": [[3.217, 9.168, 10.305], [6.634, 12.214, 6.269], [11.004, 7.074, 2.607], [14.549, 4.005, 8.146], [6.502, 10.217, 9.687], [7.993, 6.508, 9.658], [9.29, 13.589, 10.486], [11.98, 6.871, 7.34], [6.358, 11.706, 13.2], [10.634, 10.077, 9.438], [12.028, 13.754, 11.226], [10.827, 3.882, 0.155], [4.856, 8.359, 5.975], [2.233, 3.288, 1.431], [2.227, 10.807, 0.671], [13.808, 14.429, 1.156], [3.853, 7.292, 1.313], [5.324, 10.905, 2.701], [6.537, 2.413, 3.559], [3.007, 5.391, 12.431], [14.353, 6.899, 0.493], [14.451, 5.484, 4.506], [0.423, 14.064, 12.512], [3.624, 14.284, 0.537], [0.659, 10.299, 13.067], [14.217, 11.089, 9.835], [2.956, 12.584, 8.16], [11.777, 9.081, 13.189], [6.246, 3.406, 10.901], [5.275, 1.871, 7.221], [9.937, 0.425, 2.08], [11.182, 1.689, 13.044], [10.534, 12.614, 14.34], [7.191, 13.002, 2.462]]}}, "structure_relaxed_by_dft": {"cubic_cell_side_angstrom": 14.655, "positions_angstrom": {"Ge": [[12.305, 14.149, 3.589], [8.888, 12.113, 12.659], [5.019, 5.103, 2.723], [12.677, 4.148, 6.082], [5.68, 2.675, 13.469], [13.173, 5.412, 2.293], [11.16, 0.879, 6.737], [2.035, 5.575, 0.354], [13.034, 1.98, 9.27], [9.258, 11.355, 1.694], [5.454, 12.608, 8.94], [10.256, 8.047, 0.429], [13.59, 14.124, 9.061], [1.668, 1.683, 12.221], [14.309, 8.411, 3.439], [1.851, 0.375, 3.733], [12.902, 5.795, 9.409], [12.77, 2.906, 11.534], [3.343, 2.034, 14.088], [3.364, 7.952, 8.167], [1.832, 12.13, 11.09], [9.795, 8.151, 8.563], [1.122, 10.222, 5.868], [6.2, 13.968, 0.224], [7.756, 4.74, 4.394], [12.487, 11.479, 3.738], [9.715, 9.854, 12.002], [0.509, 12.048, 1.702], [3.779, 11.833, 4.702], [9.096, 1.863, 3.97], [4.823, 1.55, 9.853], [3.506, 0.241, 6.61], [5.096, 6.257, 13.853], [0.583, 8.828, 9.527], [5.197, 5.896, 6.473], [6.877, 9.986, 7.359], [8.229, 7.84, 12.159]], "Se": [[9.084, 6.383, 13.828], [12.603, 3.203, 1.776], [8.95, 0.569, 5.953], [11.527, 4.903, 11.139], [12.727, 1.786, 5.182], [6.58, 4.558, 14.627], [8.277, 9.36, 0.835], [11.923, 13.425, 7.41], [7.427, 1.135, 14.043], [10.827, 2.457, 8.469], [10.142, 10.749, 3.792], [1.294, 12.493, 3.955], [10.025, 4.073, 4.239], [13.226, 9.884, 5.461], [4.172, 5.761, 8.601], [13.472, 10.328, 1.75], [3.699, 5.078, 4.911], [2.017, 8.994, 3.912], [6.964, 6.629, 3.275], [1.076, 7.841, 7.334], [4.296, 14.329, 4.389], [5.692, 14.151, 10.761], [7.382, 5.063, 6.74], [8.759, 8.844, 6.502], [2.494, 2.009, 9.981], [13.998, 7.304, 10.859], [5.9, 8.158, 12.683], [0.185, 3.54, 12.589], [1.348, 1.016, 6.137]], "Te": [[3.006, 9.067, 10.473], [6.944, 12.521, 6.754], [11.174, 7.137, 2.706], [14.516, 4.015, 8.266], [6.332, 10.296, 9.888], [8.057, 6.711, 9.834], [9.215, 13.821, 10.75], [11.673, 6.833, 7.336], [6.419, 11.806, 13.432], [10.67, 10.297, 9.654], [11.997, 13.757, 11.346], [10.741, 3.861, 0.155], [4.929, 8.61, 6.049], [2.249, 3.247, 1.506], [2.355, 10.842, 0.274], [13.83, 14.287, 1.347], [3.86, 7.274, 1.325], [5.221, 11.059, 2.522], [6.589, 2.542, 3.531], [3.015, 5.286, 12.591], [14.408, 6.796, 0.438], [14.636, 5.225, 4.406], [0.464, 14.069, 12.528], [3.649, 14.318, 0.522], [0.668, 10.346, 12.811], [14.452, 11.277, 9.361], [2.998, 12.834, 8.133], [11.812, 9.114, 13.324], [6.189, 3.414, 11.034], [5.358, 1.889, 7.356], [10.041, 0.36, 2.082], [11.217, 1.645, 13.157], [10.656, 12.645, 14.557], [7.266, 13.045, 2.567]]}}, "run_times": ["melt and quench on a learned NEP in LAMMPS, and an anneal on PET-MAD-S 1.6, 6 runs (100 atoms): 990 to 1,355 s each on 4 vCPUs (AMD EPYC).", "r²SCAN+rVV10 relaxation in VASP, 6 runs (100 atoms): 687 to 1,563 s each on 16 vCPUs (AMD EPYC).", "r²SCAN response to a field in VASP, 4 runs (100 atoms): 2,495 to 4,052 s each on 16 vCPUs (AMD EPYC).", "r²SCAN+rVV10 force constants in VASP, 4 runs (100 atoms): 489 to 977 s each on 16 vCPUs (AMD EPYC).", "r²SCAN+rVV10 elastic constants in VASP, 6 runs (100 atoms): 946 to 1,391 s each on 16 vCPUs (AMD EPYC).", "HSE06 levels in VASP, 4 runs (100 atoms): 191 to 345 s each on 16 vCPUs (AMD EPYC, Intel Xeon).", "r²SCAN optical spectrum in VASP, 4 runs (100 atoms): 418 to 891 s each on 16 vCPUs (AMD EPYC)."]}